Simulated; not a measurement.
{"property": "core-level binding energies and their shifts (XPS)", "surface": "hydroxylated monoclinic HfO₂(-111), with 2.3 terminal OH and 2.3 bridging OH per nm²", "species": "What this step leaves on the surface.", "step": "Later ligand exchange, on hydroxylated monoclinic HfO₂(-111), with 2.3 terminal OH and 2.3 bridging OH per nm²: first HfCl₄ binds at O–H and loses Cl as HCl; and in this step the grafted group loses Cl as HCl to another O–H", "equation": "O–H* + O–HfCl₃* → (O)₂HfCl₂* + HCl", "notation": "A star marks what is bound to the surface. The atoms before a grafted atom count the surface's hydrogens that its ligands have taken, and it may be bonded to more.", "molecules": ["HfCl₄, hafnium tetrachloride", "HCl, hydrogen chloride"], "structure_from": "r²SCAN+rVV10 in our DFT code relaxed it, after a search with a learned potential. In that functional the step's energy is +1.91 eV, where a negative one is downhill. That doesn't show that the step occurs, and the product may have lower forms.", "series": ["Core levels after a step on several surfaces: first HfCl₄ binds at X–H and loses Cl as HCl; and in this step the grafted group loses Cl as HCl to another X–H, changing the surface", "Core levels after a step on hydroxylated monoclinic HfO₂(-111), with 2.3 terminal OH and 2.3 bridging OH per nm²: first MCl₄ binds at O–H and loses Cl as HCl; and in this step the grafted group loses Cl as HCl to another O–H, changing the central atom M", "Core levels after a step on hydroxylated monoclinic HfO₂(-111), with 2.3 terminal OH and 2.3 bridging OH per nm²: first HfL₄ binds at O–H and loses L as HL; and in this step the grafted group loses L as HL to another O–H, changing the ligand L", "Core levels after a step on hydroxylated monoclinic HfO₂(-111), with 2.3 terminal OH and 2.3 bridging OH per nm²: HfCl₄ loses one Cl after another, the first as it arrives from the gas, changing the number of ligands already lost"], "slab": "The slab was cut from the bulk crystal, with 3 trilayers, of which the lowest is held. Water was split on it, at places that were sought with the learned potential PET-MAD and ranked in r²SCAN+rVV10. Its back has the same ending, which is held too. Here its cell has 78 O, 37 Hf, 10 H and 2 Cl in all, on 1.31 nm², which makes 0.76 of the added species per nm². A terminal OH can lean over to bridge two Hf at almost no change of energy, so an adsorbate can move it. On the like face of ZrO₂ every OH is bridging.", "definition": "A binding energy is the energy that takes one electron out of that atom's core shell, with the other electrons relaxed and the nuclei held, as in the main line of an X-ray photoelectron spectrum (XPS). It counts from the clean face's vacuum level, with the substrate's own lines held where they are on the clean face, as spectra are aligned in practice. A measured spectrum counts from the sample's Fermi level, and so lies several eV lower, so it's the distances between the lines here, the substrate's included, that compare with one. A shift is this line less the other, so that a positive one is a higher binding energy. Its initial-state part is the change in the depth of the shell's Kohn–Sham level without a hole, and its final-state part is the rest, which is negative where the hole is better screened. Satellites, multiplets and vibrations are left out.", "method": "Plane-wave PAW DFT in VASP 6.6.1, in r²SCAN, HSE06 and PBEsol, all on that one structure, with a cutoff of 450 eV, real-space projectors, Gaussian smearing of 0.05 eV, the Γ point, and the Coulomb kernel cut off across the vacuum. The PAW files are O, Hf_sv_GW, H and Cl_GW. Each energy is the difference of two self-consistent total energies, with and without the hole (ΔSCF). The hole is spherical and has no spin, and the rest of the core is frozen. The runs have no spin. The electron leaves the slab. Our own classical correction turns the thin slab, with a hole in every cell, into a thick solid with one hole. It treats the hole as a charge in a layered dielectric (after Komsa and Pasquarello, Phys. Rev. Lett. 110, 095505, 2013), whose permittivity is the slab's own answer to a field in r²SCAN. With a hole the bands' fillings are held, with few or no empty bands, so VASP's warnings of too few bands and of their order are expected. The energy is minimised until a step gains under 3 meV, or for at most 16 steps (twice, if those still gain over 30), in PBEsol from the ground state's orbitals, and then in each other functional from the last one's. That aims at the state which grows out of the ground state, though where the hole pulls an empty level down, electrons can drift into it. Charges are Bader's, from critic2, and count the hole's own. They're only a rough guide to a shift, since a hole makes its atom's basin swell, and the border between two atoms of one element moves easily. So a species' gain of Bader electrons overstates what the hole draws from the slab, most of all where its atom is bonded to the surface. A bond here is a distance within about 0.4 Å of the sum of two covalent radii.", "scale": "The calculation gives only differences, so each functional is made to match one measured line of each element, which no shift depends on: Hf 4f7/2 at 14.2 eV from the Fermi level in hafnium (as given by the X-Ray Data Booklet), with HSE06 made to match r²SCAN on HfCl4 gas instead; Cl 2p3/2 at 207.39 eV in HCl gas (as given by Beach, 1985); O 1s at 539.9 eV in H2O gas (as given by Ozaki et al., 2016). ", "known_errors": "Our lab check was on OH, water and small molecules on oxides, half of them on TiO₂. r²SCAN missed 14 measured shifts between two lines of one element in one sample by 0.30 eV on average, or 11% of their mean size (HSE06 by 0.31 eV and PBEsol by 0.29 eV), and by 1.1 at most, and had the right sign in 14 of the 14 of 0.2 eV or more. It missed 4 distances between lines of unlike elements by 0.34 eV on average, or 0.16% (HSE06 by 0.26 eV and PBEsol by 0.53 eV), and by 0.5 at most. That met our own marks. It had no case like this one, with such a species on this sort of substrate, so these values' errors may be larger. A transition metal's own line in a compound is less sure: r²SCAN missed 6 measured shifts of Ti, Cr, Fe and Co between gases by 0.45 eV on average, or 18% (HSE06 by 0.30 eV). The scale of Hf is set in a metallic crystal, and carries over to other materials less well. On such scales r²SCAN's binding energies of gases were off from measurements by -0.1 to +0.1 eV for Sn, -1.2 to -0.3 eV for Ti, -1.1 to -0.3 eV for Cr, +0.3 to +0.4 eV for Fe and +0.2 to +0.9 eV for Co (at most 0.3%), and no other element was tested. A distance between such a line and another element's has that error too, and shifts between like compounds should be surer. On the molecules by which we chose the PAW files, r²SCAN's shifts differed on average from those of all-electron PySCF, whose whole core relaxes, by 0.04 eV for Hf (2%; 3 molecules; 0.25 eV in the final-state part alone), 0.09 eV for Cl (3%; 7 molecules; 0.03 eV in the final-state part alone) and 0.03 eV for O (2%; 8 molecules; 0.05 eV in the final-state part alone). In tests on a few insulators and semiconductors, a line moved by 0.03 eV on average and 0.16 at most with the holes twice as far apart, at the same coverage (21 holes, in PBEsol); by 0.03 eV on average and 0.10 at most with a thicker slab (9 holes, in PBEsol); by 0.01 eV on average and 0.08 at most with a finer k-mesh (15 holes, in PBEsol); by 0.03 eV on average and 0.13 at most with a cutoff of 600 eV and exact projectors (9 holes, in r²SCAN). Between our thin slabs of one compound, the distance of the substrate's own lines from each other varies by up to about 0.4 eV (0.7 in SrTiO₃). No shift of a surface species from a free molecule was checked against measurements, and such a one also has the error of the face's vacuum level. The lines are for this coverage, and include the field of the species in the other cells. In three PBEsol tests outside metals, a quarter of the coverage moved a line by 0.14 to 0.37 eV, or 14 to 27% of the species' change to the vacuum level. A line also depends on its structure: bonds 0.02 Å shorter moved one molecule's Hf 4f by 0.22 eV.", "substrate": {"about": "Its own lines are of a hole on one atom near the clean slab's middle, which is only 5 Å under its outermost atoms, moved by their initial-state shifts to the mean of that element's atoms there.", "binding_energy_eV": {"Hf 4f7/2": {"r²SCAN": 21.33, "HSE06": 21.31, "PBEsol": 20.97}, "O 1s": {"r²SCAN": 535.2, "HSE06": 535.2, "PBEsol": 535.35}}, "standard_deviation_of_those_atoms'_levels_in_r²SCAN_eV": {"Hf": 0.05, "O": 0.21}, "electronic_permittivity_in_the_slab's_middle_in_r²SCAN": 4.5, "change_of_the_vacuum_level_from_the_clean_face's_in_r²SCAN_eV": 0.8}, "lines": [{"line": "Hf 4f7/2", "atom": "Hf1", "which_is": "Hf in Cl2Hf, bonded to 2 Cl, and to 3 O of the surface", "atoms_like_it_with_itself": 1, "bond_lengths_ang": {"Cl": [2.35, 2.57], "surface O": [1.89, 2.03, 2.15]}, "height_over_the_clean_face's_outermost_heavy_atom_ang": 0.5, "binding_energy_eV": {"r²SCAN": 21.34, "HSE06": 21.34, "PBEsol": 20.99}, "shifts": [{"from": "the substrate's own line", "eV": {"r²SCAN": 0.02, "HSE06": 0.03, "PBEsol": 0.02}, "initial-state_part_in_r²SCAN_eV": -0.17, "final-state_part_in_r²SCAN_eV": 0.19}, {"from": "free HfCl4's Hf bonded to 4 Cl", "eV": {"r²SCAN": -2.92, "HSE06": -2.93, "PBEsol": -2.9}, "initial-state_part_in_r²SCAN_eV": -1.81, "final-state_part_in_r²SCAN_eV": -1.11}], "in_r²SCAN": {"bader_charge_without_and_with_the_hole_e": [2.46, 2.55], "species'_gain_of_bader_electrons_with_the_hole": 0.58, "correction_for_the_hole's_images_already_included_eV": 2.58}}, {"line": "Cl 2p3/2", "atom": "Cl2", "which_is": "Cl in Cl2Hf, bonded to Hf, and to Hf of the surface", "atoms_like_it_with_itself": 1, "bond_lengths_ang": {"Hf": [2.57], "surface Hf": [2.74]}, "hydrogen_bonds": ["accepted from O, 2.54 Å from the H"], "height_over_the_clean_face's_outermost_heavy_atom_ang": 0.9, "binding_energy_eV": {"r²SCAN": 203.6, "HSE06": 203.62, "PBEsol": 203.61}, "shifts": [{"from": "free HfCl4's Cl bonded to Hf", "eV": {"r²SCAN": -2.53, "HSE06": -2.53, "PBEsol": -2.52}, "initial-state_part_in_r²SCAN_eV": -1.32, "final-state_part_in_r²SCAN_eV": -1.21}], "in_r²SCAN": {"bader_charge_without_and_with_the_hole_e": [-0.7, 0.03], "species'_gain_of_bader_electrons_with_the_hole": 0.24, "correction_for_the_hole's_images_already_included_eV": 2.61}}, {"line": "Cl 2p3/2", "atom": "Cl3", "which_is": "Cl in Cl2Hf, bonded to Hf", "atoms_like_it_with_itself": 1, "bond_lengths_ang": {"Hf": [2.35]}, "height_over_the_clean_face's_outermost_heavy_atom_ang": 2.7, "binding_energy_eV": {"r²SCAN": 203.72, "HSE06": 203.76, "PBEsol": 203.73}, "shifts": [{"from": "free HfCl4's Cl bonded to Hf", "eV": {"r²SCAN": -2.4, "HSE06": -2.39, "PBEsol": -2.4}, "initial-state_part_in_r²SCAN_eV": -1.48, "final-state_part_in_r²SCAN_eV": -0.92}], "in_r²SCAN": {"bader_charge_without_and_with_the_hole_e": [-0.65, 0.1], "species'_gain_of_bader_electrons_with_the_hole": 0.26, "correction_for_the_hole's_images_already_included_eV": 2.87}}, {"line": "Hf 4f7/2", "atom": "Hf4", "which_is": "surface Hf bonded to 6 O, and to Cl of the species", "atoms_like_it_with_itself": 1, "bond_lengths_ang": {"O": [2.03, 2.06, 2.09, 2.11, 2.27, 2.29], "species Cl": [2.74]}, "height_over_the_clean_face's_outermost_heavy_atom_ang": -1.8, "binding_energy_eV": {"r²SCAN": 21.45, "HSE06": 21.45, "PBEsol": 21.07}, "shifts": [{"from": "the substrate's own line", "eV": {"r²SCAN": 0.13, "HSE06": 0.14, "PBEsol": 0.1}, "initial-state_part_in_r²SCAN_eV": 0.1, "final-state_part_in_r²SCAN_eV": 0.03}], "in_r²SCAN": {"bader_charge_without_and_with_the_hole_e": [2.63, 2.76], "correction_for_the_hole's_images_already_included_eV": 2.33}}, {"line": "O 1s", "atom": "O5", "which_is": "surface O bonded to 3 Hf, and to Hf of the species", "atoms_like_it_with_itself": 1, "bond_lengths_ang": {"Hf": [2.09, 2.29, 2.66], "species Hf": [2.15]}, "height_over_the_clean_face's_outermost_heavy_atom_ang": -0.9, "binding_energy_eV": {"r²SCAN": 535.45, "HSE06": 535.47, "PBEsol": 535.55}, "shifts": [{"from": "the substrate's own line", "eV": {"r²SCAN": 0.24, "HSE06": 0.28, "PBEsol": 0.2}, "initial-state_part_in_r²SCAN_eV": 0.26, "final-state_part_in_r²SCAN_eV": -0.02}], "in_r²SCAN": {"bader_charge_without_and_with_the_hole_e": [-1.35, -0.82], "correction_for_the_hole's_images_already_included_eV": 2.41}}, {"line": "O 1s", "atom": "O6", "which_is": "surface O bonded to 2 Hf, and to Hf of the species", "atoms_like_it_with_itself": 1, "bond_lengths_ang": {"Hf": [2.11, 2.14], "species Hf": [2.03]}, "height_over_the_clean_face's_outermost_heavy_atom_ang": -0.6, "binding_energy_eV": {"r²SCAN": 535.29, "HSE06": 535.29, "PBEsol": 535.42}, "shifts": [{"from": "the substrate's own line", "eV": {"r²SCAN": 0.08, "HSE06": 0.1, "PBEsol": 0.07}, "initial-state_part_in_r²SCAN_eV": -0.06, "final-state_part_in_r²SCAN_eV": 0.14}], "in_r²SCAN": {"bader_charge_without_and_with_the_hole_e": [-1.29, -0.78], "correction_for_the_hole's_images_already_included_eV": 2.44}}, {"line": "O 1s", "atom": "O7", "which_is": "surface O bonded to Hf, and to Hf of the species", "atoms_like_it_with_itself": 1, "bond_lengths_ang": {"Hf": [2.02], "species Hf": [1.89]}, "height_over_the_clean_face's_outermost_heavy_atom_ang": 0.0, "binding_energy_eV": {"r²SCAN": 534.65, "HSE06": 534.62, "PBEsol": 534.79}, "shifts": [{"from": "the substrate's own line", "eV": {"r²SCAN": -0.56, "HSE06": -0.57, "PBEsol": -0.55}, "initial-state_part_in_r²SCAN_eV": -0.65, "final-state_part_in_r²SCAN_eV": 0.09}], "in_r²SCAN": {"bader_charge_without_and_with_the_hole_e": [-1.19, -0.72], "correction_for_the_hole's_images_already_included_eV": 2.52}}], "agreement_of_the_functionals": {"shifts_whose_sign_they_agree_on": 5, "shifts_whose_sign_they_disagree_on": 0, "other_shifts_within_0.1_eV_of_zero_in_one_or_more": 3, "their_mean_span": "0.03 eV, or 3% of the shifts' mean size"}, "clean_face's_top_atoms'_binding_energies_in_r²SCAN_eV": ["O bonded to H and Hf, 0.0 Å deep: 535.96", "Hf bonded to 7 O, 1.9 Å deep: 21.28", "Hf bonded to 7 O, 2.2 Å deep: 21.59", "O bonded to H and 2 Hf, 0.6 Å deep: 536.22", "O bonded to 3 Hf, 1.3 Å deep: 534.75", "O bonded to 3 Hf, 1.2 Å deep: 535.15", "Hf bonded to 6 O, 1.9 Å deep: 21.52", "O bonded to 4 Hf, 2.8 Å deep: 535.51", "O bonded to 3 Hf, 2.0 Å deep: 534.75", "O bonded to 3 Hf, 1.7 Å deep: 535.11", "O bonded to 3 Hf, 3.2 Å deep: 535.19"], "structure": {"about": "In Å, with z along the outward normal. The atoms with lines are numbered, and the rest of the species and the slab's nearest atoms follow.", "cell_ang": [[11.87, 0.0, 0.0], [-4.945, 11.033, 0.0], [0.0, 0.0, 24.0]], "atoms": ["Hf1 0.00 0.00 0.00", "Cl2 2.53 0.21 0.40", "Cl3 -0.74 -0.47 2.18", "Hf4 2.47 0.14 -2.34", "O5 0.94 -1.30 -1.42", "O6 -1.60 -0.49 -1.14", "O7 -0.14 1.81 -0.51", "Hf -0.04 2.48 -2.42", "O 2.51 -0.15 -4.35", "O 4.47 0.65 -2.32", "Hf -0.64 -1.46 -2.78", "O 2.07 2.16 -1.99", "O 3.44 -1.74 -2.36", "Hf -3.28 0.32 -2.14", "O 0.38 0.52 -3.14", "H 4.60 -1.21 0.05", "O -2.33 -0.57 -3.66", "Hf 2.34 -3.43 -2.18", "O 0.55 -3.22 -3.26", "O -2.04 1.93 -2.47", "O -1.80 -3.06 -2.26", "O -4.24 -1.59 -1.88", "O -1.12 4.31 -2.19", "Hf 5.55 -1.20 -2.39", "Hf 0.74 0.67 -5.22", "O 5.37 -1.53 -0.45"]}, "run_times": ["the ground state of a slab in VASP, in PBEsol and then r²SCAN and then HSE06, with its answer to a field (127 atoms): 2,916 s on 16 vCPUs (Intel Xeon).", "a core hole of a slab in VASP, in PBEsol and then r²SCAN and then HSE06, 7 runs (127 atoms): 1,740 to 2,246 s each on 16 vCPUs (AMD EPYC, Intel Xeon)."]}